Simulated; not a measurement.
{"formula": "YZnSn", "space_group": "P6_3/mmc", "property": "electric field gradients and quadrupole couplings", "method": {"name": "r²SCAN", "program": "dft", "known_error": "In our tests on 74 crystals, 83 quadrupole couplings of various elements lay typically 10% from the measured ones, and within 25% four times in five, though small ones can be far off."}, "notes": ["The gradients are for atoms at rest. Vzz is the tensor's principal value of largest size. A coupling is the size of eQVzz/h, for the isotope's tabulated quadrupole moment Q (Stone, IAEA, INDC(NDS)-0833, 2021). A site's number counts its element's sites in the structure's order.", "Spin–orbit coupling is left out, which can move the gradients at and beside Sn. In our tests it moved some heavy elements' by next to nothing, and Bi's in Bi₂Se₃ by over half."], "caution": "Some of these results are doubtful; see the notes after them.", "values": {"sites": {"Y1": {"Vzz_1e21_V_per_m2": -0.16, "asymmetry": 0.0}, "Y2": {"Vzz_1e21_V_per_m2": 0.73, "asymmetry": 0.0}, "Zn": {"Vzz_1e21_V_per_m2": 1.47, "asymmetry": 0.0, "Vzz_axis": "along c (towards a neighbouring Zn)", "isotope": "67Zn", "quadrupole_coupling_size_MHz": 4.33, "highest_NQR_line_MHz": 1.3}, "Sn": {"Vzz_1e21_V_per_m2": -4.4, "asymmetry": 0.0}}}, "structure": {"cell": {"a": 4.454, "c": 16.166}, "sites": [["Y", "2a", 0, 0, 0], ["Y", "2b", 0, 0, 0.25], ["Zn", "4f", "1/3", "2/3", 0.1611], ["Sn", "4f", "1/3", "2/3", 0.6145]], "relaxed_in": "r²SCAN", "starting_structure": "a calculated one from the Materials Project"}, "ground_state": {"method": "r²SCAN", "program": "dft", "energy_above_hull_meV_per_atom": 0, "magnetic_order": "none"}, "notes_on_the_results": {"notes": ["At Y1, Y2 and Sn, a coarser mesh of k-points may change the gradient by up to a quarter, or by 0.04 × 10²¹ V/m² where it is small."]}, "run_times": {"this_property": ["r²SCAN single point with electric field gradients (12 atoms, 784 k-points): 10 s on 16 vCPUs (AMD EPYC).", "r²SCAN single point with electric field gradients (12 atoms, 363 k-points): 13 s on 4 vCPUs (AMD EPYC).", "Together these used 3.5 vCPU-minutes."]}}